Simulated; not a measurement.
{"reaction": "ZnMe(nBu) → ZnHMe + C4H8", "what": "β-Hydride elimination from nBu in butyl(methyl)zinc, in the gas", "ligands": {"Me": "methyl", "nBu": "butyl"}, "about": "Each species is calculated as one uncharged molecule in vacuum, in its lowest form found, whatever its form in a real solid, liquid or vapour. Molecules are chosen to fill series, and some have never been made.", "series": ["β-Hydride elimination from X in ZnMeX, in the gas"], "method": {"program": "The DFT code, in Gaussian basis sets, with all electrons and scalar relativity (X2C).", "structures": "Shapes, conformers and spins were searched with the learned potential OrbMol-v2. The lowest few of each spin were then relaxed in PBE0-D3(BJ), which also gave the harmonic vibrations. That used x2c-TZVPPall on C and H, and the energies' basis on other atoms.", "energies": "Single points on those structures, each with a search for lower electronic states, in x2c-TZVPPall (quadruple zeta from K on) with added diffuse functions, and with no counterpoise correction. Open shells are unrestricted, and so is a singlet where that lowers it. Each species has the spin that is lowest in ωB97M-V, which is the main method. ωB97M(2) is a double hybrid.", "CCSD(T)": "On restricted Hartree–Fock orbitals, in x2c-TZVPPall, plus MP2's change on going to x2c-QZVPPall with added diffuse functions. Hf to Hg instead have cc-pwCVTZ-PP and cc-pwCVQZ-PP, with core potentials. The valence is correlated, with any shells just under it, and the rest is frozen. It isn't extrapolated to a complete basis.", "thermal_terms": "An ideal gas at 1 bar, of rigid rotors with PBE0-D3(BJ)'s unscaled harmonic vibrations. The entropy of modes under about 100 cm⁻¹ is damped by Grimme's formula. Only one conformer counts, so entropies and free energies of floppy molecules are rough. All the methods share these terms, and the spin–orbit shift.", "charges_and_bond_orders": "Intrinsic charges and spin populations come from the DFT code's own form of intrinsic atomic orbitals, and bond orders are Wiberg–Mayer indices in similar orbitals.", "spin_orbit_coupling": "Only degenerate radicals' first-order lowering is counted, from their PBE0 orbitals, or for a free atom from the DFT code's built-in PBE atom."}, "check_against_measurements": "This kind of step is unchecked, as the check had no such case. On 16 measured enthalpies of reductive elimination (of H2, CH4, SiH4 or a halogen, mostly from groups 13 and 14), ωB97M-V is off by a mean of 11 kJ/mol (3.7%), and passes the marks that were set beforehand.", "check_of_the_search": "Of 139 random reactions that were searched again, with 2.5 times the effort and other random starts, 0 of 263 species and 2 of 32 saddles came out over 4 kJ/mol lower. The largest fall in a barrier was 41 kJ/mol (13%). The reaction enthalpies moved by a mean of 0.1 kJ/mol (0.04%). That leaves out 1 whose repeat hadn't ended.", "products_less_reactants": {"enthalpy_at_298_K_kJ_per_mol": {"ωB97M-V": 92.2, "PBE0-D3(BJ)": 105.1, "r²SCAN-D4": 97.8, "ωB97M(2)": 98.4, "CCSD(T)": 102.1}, "agreement": "The 5 values agree on its sign. They span 13 kJ/mol, or 14% of ωB97M-V's.", "its_parts_kJ_per_mol": {"ωB97M-V electronic energy": 108.6, "spin–orbit shift": 0.0, "PBE0-D3(BJ) zero-point energy": -16.7, "heating to 298 K": 0.3}, "PBE0-D3(BJ)_entropy_at_298_K_J_per_mol_K": 134, "ωB97M-V_Gibbs_energy_at_1_bar_kJ_per_mol": {"298 K": 52, "500 K": 22, "700 K": -9}, "D3(BJ)_dispersion's_part_of_PBE0's_value_kJ_per_mol": 7.7}, "barrier": {"path": "One step, in the reactant's spin, in which a hydrogen moves from the ligand's β carbon to the centre, through a four-membered ring. No other mechanism was searched, and one may be faster.", "search": "It's the lowest found in 24 tries with the learned potential OrbMol-v2, refined in PBE0-D3(BJ). Only the potential's own saddle, which lies close by, was followed downhill to both sides.", "check_against_measurements": "This reaction counts as unchecked, as the check had too few cases like it. A check on 9 measured activation energies (of β-hydride elimination from alkyls of B, Al and Ga, and of the decay of SiH4, Si2H6 and GeH4) missed its marks, as only 5 gave a saddle in PBE0. With ωB97M-V added for such saddles, 9 of the same cases give one, and ωB97M-V is off by a mean of 10 kJ/mol (6.3%), and most on Si2H6, whose saddle lies under its products. Its changes between like molecules are 83% off, and too few are clear for a verdict.", "from_the_separate_reactants_to_the_saddle_without_tunnelling": {"enthalpy_at_298_K_kJ_per_mol": {"ωB97M-V": 180.5, "PBE0-D3(BJ)": 176.9, "r²SCAN-D4": 163.4, "ωB97M(2)": 181.4, "CCSD(T)": 177.6}, "agreement": "The 5 values agree on its sign. They span 18 kJ/mol, or 10% of ωB97M-V's.", "its_parts_kJ_per_mol": {"ωB97M-V electronic energy": 195.7, "spin–orbit shift": 0.0, "PBE0-D3(BJ) zero-point energy": -13.9, "heating to 298 K": -1.3}, "PBE0-D3(BJ)_entropy_at_298_K_J_per_mol_K": -17, "ωB97M-V_Gibbs_energy_at_1_bar_kJ_per_mol": {"298 K": 185, "500 K": 188, "700 K": 190}, "D3(BJ)_dispersion's_part_of_PBE0's_value_kJ_per_mol": -3.3}, "saddle_in_PBE0-D3(BJ)": {"imaginary_wavenumber_cm⁻¹": 735, "breaking": [{"bond": "C–H", "length_Å": 1.674, "order": 0.4}, {"bond": "Zn–C", "length_Å": 2.093, "order": 0.19}], "forming": [{"bond": "Zn–H", "length_Å": 1.667, "order": 0.16}], "moving_hydrogen's_intrinsic_charge_e": -0.4, "centre's_intrinsic_charge_e": 1.33, "atoms_Å": "Zn 0.000 0.000 0.000; C 0.415 0.979 -1.612; H 1.220 0.496 -2.166; H 0.747 1.985 -1.346; H -0.460 1.069 -2.257; C -0.538 -3.260 0.499; C -0.355 -2.585 1.844; C -0.545 -1.091 1.824; C -1.656 -0.487 1.184; H -1.542 -3.112 0.099; H 0.183 -2.864 -0.224; H -0.370 -4.334 0.576; H 0.636 -2.814 2.241; H -1.089 -2.977 2.559; H 0.940 -0.836 1.094; H -0.164 -0.586 2.706; H -2.075 0.417 1.606; H -2.329 -1.097 0.594"}}, "rates": {"method": "Transition-state theory for this one path, with no tunnelling or recrossing. It's capped where the step or its reverse would outrun the collisions of hard spheres 5 Å across. It's the forward rate alone, in the high-pressure limit, so a small molecule at a reactor's pressure can be far slower, and a surface far faster. The rates aren't checked against measurements, and an error of 10 kJ/mol changes one 8-fold at 300 °C. The methods share their entropies, whose error can be tenfold too, and isn't in the spread.", "200 °C": {"log10_of_the_rate_per_s": {"ωB97M-V": -7.7, "PBE0-D3(BJ)": -7.3, "r²SCAN-D4": -5.8, "ωB97M(2)": -7.8, "CCSD(T)": -7.4}, "spread_across_methods_in_powers_of_ten": 2.0, "in_ωB97M-V": {"set_by": "the saddle", "ΔH_kJ_per_mol": 181, "log10_of_the_prefactor_of_exp(−ΔH/RT)_per_s": 12.2}}, "300 °C": {"log10_of_the_rate_per_s": {"ωB97M-V": -4.1, "PBE0-D3(BJ)": -3.8, "r²SCAN-D4": -2.6, "ωB97M(2)": -4.2, "CCSD(T)": -3.9}, "spread_across_methods_in_powers_of_ten": 1.6, "in_ωB97M-V": {"set_by": "the saddle", "ΔH_kJ_per_mol": 181, "log10_of_the_prefactor_of_exp(−ΔH/RT)_per_s": 12.3}}, "400 °C": {"log10_of_the_rate_per_s": {"ωB97M-V": -1.6, "PBE0-D3(BJ)": -1.3, "r²SCAN-D4": -0.2, "ωB97M(2)": -1.6, "CCSD(T)": -1.3}, "spread_across_methods_in_powers_of_ten": 1.4, "in_ωB97M-V": {"set_by": "the saddle", "ΔH_kJ_per_mol": 181, "log10_of_the_prefactor_of_exp(−ΔH/RT)_per_s": 12.4}}}, "species": [{"species": "ZnMe(nBu)", "name": "butyl(methyl)zinc", "formula": "C5H12Zn", "spin": "singlet", "starts_relaxed": {"by the learned potential": 32, "by DFT, until clearly higher": 3}, "in_PBE0-D3(BJ)": {"bonds_to_the_centre": [{"ligand": "Me", "count": 1, "distances_Å": {"Zn–C": 1.929}, "bond_order": 0.55, "relaxed_force_constant_N_per_m": 227, "ligand's_intrinsic_charge_e": -0.59}, {"ligand": "nBu", "count": 1, "distances_Å": {"Zn–C": 1.942}, "bond_order": 0.55, "relaxed_force_constant_N_per_m": 216, "ligand's_intrinsic_charge_e": -0.57}], "angles_degrees": {"C–Zn–C": [180]}, "centre's_charge_e": {"intrinsic": 1.16, "Bader": 0.81}, "dipole_moment_D": 0.23, "highest_filled_level_eV": -6.79, "orbital_gap_eV": 6.49, "zero_point_energy_kJ_per_mol": 410.9, "entropy_at_298_K_J_per_mol_K": 411, "strongest_harmonic_infrared_bands_[cm⁻¹,km/mol]": [[600, 44], [3009, 95], [3039, 59], [3070, 40], [3115, 87]], "atoms_Å": "Zn 0.000 0.000 0.000; C 0.554 0.411 -1.801; H 1.252 -0.339 -2.179; H 1.051 1.383 -1.851; H -0.302 0.440 -2.481; C 1.227 -3.808 2.537; C 0.417 -2.762 1.791; C 0.312 -1.439 2.533; C -0.555 -0.406 1.816; H 2.245 -3.457 2.722; H 0.776 -4.033 3.507; H 1.294 -4.743 1.977; H -0.591 -3.144 1.596; H 0.867 -2.589 0.804; H 1.322 -1.043 2.689; H -0.084 -1.637 3.537; H -0.583 0.527 2.389; H -1.592 -0.760 1.778"}}, {"species": "ZnHMe", "name": "hydrido(methyl)zinc", "formula": "CH4Zn", "spin": "singlet", "starts_relaxed": {"by the learned potential": 24, "by DFT, until clearly higher": 3}, "in_PBE0-D3(BJ)": {"bonds_to_the_centre": [{"ligand": "H", "count": 1, "distances_Å": {"Zn–H": 1.526}, "bond_order": 0.55, "relaxed_force_constant_N_per_m": 220, "ligand's_intrinsic_charge_e": -0.51}, {"ligand": "Me", "count": 1, "distances_Å": {"Zn–C": 1.926}, "bond_order": 0.51, "relaxed_force_constant_N_per_m": 231, "ligand's_intrinsic_charge_e": -0.58}], "angles_degrees": {"C–Zn–H": [180]}, "centre's_charge_e": {"intrinsic": 1.1, "Bader": 0.77}, "dipole_moment_D": 0.49, "highest_filled_level_eV": -7.56, "orbital_gap_eV": 7.21, "zero_point_energy_kJ_per_mol": 108.8, "entropy_at_298_K_J_per_mol_K": 253, "strongest_harmonic_infrared_bands_[cm⁻¹,km/mol]": [[438, 75], [574, 15], [706, 131], [1940, 223], [3123, 22]], "atoms_Å": "Zn 0.000 0.000 0.000; H -0.489 -0.570 1.329; C 0.618 0.719 -1.676; H -0.087 0.501 -2.482; H 1.585 0.294 -1.955; H 0.734 1.804 -1.620"}}, {"species": "C4H8", "name": "1-butene", "formula": "C4H8", "smiles": "C=CCC", "spin": "singlet"}], "run_times": ["search over shapes, conformers and spins, with the learned potential OrbMol-v2, 3 runs (6 to 18 atoms): 21 to 90 s each on 4 vCPUs (AMD EPYC, Intel Xeon).", "PBE0-D3(BJ) relaxations and vibrations, in the DFT code (18 atoms): 179 s on 8 vCPUs (AMD EPYC).", "single points in four functionals, with PBE0's charges and bond orders, in the DFT code, 2 runs (18 atoms): 107 to 108 s each on 8 vCPUs (AMD EPYC).", "PBE0-D3(BJ) relaxations and vibrations, in the DFT code, 2 runs (6 to 12 atoms): 38 to 71 s each on 4 vCPUs (AMD EPYC).", "single points in four functionals, with PBE0's charges and bond orders, in the DFT code, 2 runs (6 to 12 atoms): 33 to 38 s each on 4 vCPUs (AMD EPYC).", "CCSD(T) in a triple-zeta basis, and MP2 in a quadruple-zeta one, in the DFT code, 2 runs (18 atoms): 329 to 386 s each on 16 vCPUs (AMD EPYC).", "CCSD(T) in a triple-zeta basis, and MP2 in a quadruple-zeta one, in the DFT code, 2 runs (6 to 12 atoms): 12 to 26 s each on 8 vCPUs (AMD EPYC).", "search for the saddle point, with the learned potential OrbMol-v2 (18 atoms): 272 s on 4 vCPUs (AMD EPYC).", "PBE0-D3(BJ) saddle search and vibrations, in the DFT code (18 atoms): 96 s on 8 vCPUs (AMD EPYC)."]}